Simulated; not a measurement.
{"formula": "La7Pd3", "space_group": "P6_3mc", "property": "surface energy and work function", "of": {"face": "(0 0 0 1)", "terminations": ["3 La, with 3 La at 1.32 Å and 3 Pd at 1.62 Å beneath it as cut", "La, with 3 Pd at 1.59 Å beneath it as cut"]}, "method": {"name": "r²SCAN on a slab", "program": "dft", "known_error": "In our r²SCAN tests, work functions were 0.2 eV too low on average and up to 0.7 (37 faces of 16 crystals), and five elements' mean surface energies within 21% of measurement; compounds' are untested."}, "notes": ["The surface stress is rough: in our test on one face of a metal, it went from 0.8 to 1.9 N/m with the mesh and the thickness.", "The cut parts a slightly buckled plane of atoms, and a face that ends in the whole plane can have very different values.", "The cut breaks 22.6 La–La (3.57 to 4.01 Å) and 12.9 La–Pd (3.22 to 3.79 Å) bonds per nm², for the two new faces together.", "The slab's two sides differ, so its energy and stress are their means, and any pair of numbers is in the order of the terminations.", "The slab is bare and stoichiometric. A learned potential (PET-OMat) chose its cut and starting positions, from which r²SCAN relaxed it, with its middle held. A reconstruction may have been missed, and no other thickness was tried."], "values": {"mean_surface_energy_J_per_m2": 0.89, "work_function_eV": [2.48, 2.58], "mean_tensile_surface_stress_averaged_over_directions_N_per_m": 0.6, "outer_atoms_move_out_from_slab_middle_A": [{"La": 0.09}, {"La": -0.28}]}, "structure": {"cell": {"a": 10.355, "c": 6.633}, "sites": [["La", "2b", "1/3", "2/3", 0], ["La", "6c", 0.1253, 0.8747, 0.215], ["La", "6c", 0.4634, 0.5366, 0.5159], ["Pd", "6c", 0.1883, 0.8117, 0.7599]], "relaxed_in": "r²SCAN", "starting_structure": "a calculated one from the Materials Project", "slab": {"atoms": 40, "thickness_A": 13.3, "surface_cell": {"a": 10.35, "b": 10.35, "gamma": 120.0}}}, "ground_state": {"method": "r²SCAN", "program": "dft", "energy_above_hull_meV_per_atom": 0, "magnetic_order": "none"}, "notes_on_the_results": {"notes": ["Another cut of this face gives 0.89 J/m², as the mean of its two sides."]}, "run_times": {"this_property": ["The learned potential PET-OMat, first guess at the structure, which DFT may not use (20 atoms): 13 s on 4 vCPUs (AMD EPYC).", "The learned potential PET-OMat, screening and relaxations of candidate slabs, 3 runs (at most 112 atoms): from 81 s (1 face) to 3.3 min (11 faces) on 16 vCPUs (AMD EPYC), summing to 6.8 min.", "r²SCAN relaxation in a fixed cell, 5 runs (40 atoms, cell with vacuum): from 77 s (16 k-points, 6 steps) to 3.4 min (24 k-points, 7 steps) on 16 vCPUs (AMD EPYC), summing to 11 min.", "r²SCAN single point, 8 runs: from 50 s (20 atoms, 360 k-points) to 3.0 min (40 atoms, 36 k-points, cell with vacuum) on 16 vCPUs (AMD EPYC), summing to 16 min.", "Together these used 9.0 vCPU-hours.", "These runs were for 5 cuts of its faces together."]}}